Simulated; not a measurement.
{"formula": "C15H16AlN3O", "space_group": "P-1", "property": "spin–orbit splittings at the band edges", "method": {"name": "r²SCAN with spin–orbit coupling", "program": "dft", "known_error": "In our tests on 11 semiconductors with no atom heavier than tellurium, r²SCAN's split-off energies were typically 5% under the measured ones (in Carrier and Wei, arXiv:cond-mat/0403409), while its gaps are usually too narrow, and its spin splittings have had only one test against measurement (Sakano et al., arXiv:1205.3005)."}, "notes": ["The bands, and so the gap, were made self-consistent with spin–orbit coupling, with no atom moved.", "The crystal has an inversion, which with time reversal keeps every level twofold, so no band's spins are split.", "Coordinates of k are in the reciprocal axes of the conventional cell.", "The remaining notes are on the crystal's structure and ground state.", "In a crystal of molecules, the gap in r²SCAN+rVV10 was typically 35 to 45% narrower than by G₀W₀ in our tests."], "structure": {"cell": {"a": 7.181, "b": 9.351, "c": 11.298, "alpha": 109.48, "beta": 97.3, "gamma": 108.31}, "sites": [["N", "2i", 0.1626, 0.2886, 0.3935], ["N", "2i", 0.2131, 0.4311, 0.4948], ["N", "2i", 0.3002, 0.5644, 0.4743], ["H", "2i", -0.0024, 0.226, 0.7923], ["H", "2i", 0.1113, 0.5016, 0.9596], ["H", "2i", 0.178, 0.9917, 0.8275], ["H", "2i", 0.1728, 0.8275, 0.9727], ["H", "2i", 0.1499, 0.1074, 0.1288], ["H", "2i", 0.292, 0.9519, 0.6983], ["H", "2i", 0.3095, 0.7032, 0.6886], ["H", "2i", 0.2937, 0.149, 0.7765], ["H", "2i", 0.3341, 0.9302, 0.3938], ["H", "2i", 0.2864, 0.2604, -0.0027], ["H", "2i", 0.3194, -0.0124, 0.261], ["H", "2i", 0.387, 0.885, 0.9119], ["H", "2i", 0.3937, 0.801, 0.0307], ["H", "2i", 0.4444, 0.1379, 0.4175], ["H", "2i", 0.4403, 0.5617, 0.0891], ["H", "2i", 0.4571, 0.7265, 0.317], ["Al", "2i", 0.0566, 0.0529, 0.3897], ["C", "2i", 0.0667, 0.3301, 0.7688], ["C", "2i", 0.0945, 0.3014, 0.6437], ["C", "2i", 0.1291, 0.4866, 0.863], ["C", "2i", 0.179, 0.4419, 0.6174], ["C", "2i", 0.1998, 0.0184, 0.7418], ["C", "2i", 0.2202, 0.6252, 0.8381], ["C", "2i", 0.2136, 0.2403, 0.1693], ["C", "2i", 0.2231, 0.3332, 0.2979], ["C", "2i", 0.2402, 0.6001, 0.7134], ["C", "2i", 0.298, 0.7938, 0.9437], ["C", "2i", 0.2908, 0.3271, 0.0973], ["C", "2i", 0.3092, 0.507, 0.3498], ["C", "2i", 0.3117, 0.024, 0.3627], ["C", "2i", 0.3788, 0.5008, 0.1501], ["C", "2i", 0.39, 0.5936, 0.276], ["O", "2i", 0.0464, 0.1468, 0.5593]], "relaxed_in": "r²SCAN+rVV10", "starting_structure": "a measured one from the Crystallography Open Database"}, "values": {"r²SCAN_gap_without_the_coupling_eV": 2.26, "r²SCAN_gap_with_the_coupling_eV": 2.26, "valence_top_at": "zone-boundary point k = (0, 0, 0.5)", "conduction_bottom_at": "Γ", "valence_spin_splitting_meV": 0, "valence_spin_splitting_coefficient_α_eV_Å": 0, "conduction_spin_splitting_meV": 0, "conduction_spin_splitting_coefficient_α_eV_Å": 0}, "ground_state": {"method": "r²SCAN+rVV10", "program": "dft", "energy_above_hull_meV_per_atom": 255, "magnetic_order": "none"}, "notes_on_the_results": {"notes": ["Without the coupling, neither edge is a threefold level that lies clear of the other bands, so no split-off energy is given.", "The remaining notes are on the crystal's structure and ground state.", "Its volume ends 7% smaller than in the measured structure from which it began. The calculation leaves out thermal and zero-point expansion."]}, "run_times": {"this_property": ["r²SCAN single point, 2 runs (72 atoms): 8 s (18 k-points) and 42 s (72 k-points) on 16 vCPUs (Intel Xeon).", "r²SCAN single point with band energies, 2 runs (72 atoms, 18 k-points): 17 s (bands at 37 k-points) and 31 s (bands at 85 k-points) on 16 vCPUs (Intel Xeon).", "r²SCAN+SOC single point with band energies (72 atoms, 18 k-points, with a search for the band edges over many further k-points): 30 s on 16 vCPUs (Intel Xeon).", "Together these used 34 vCPU-minutes."]}}